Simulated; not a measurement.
{"material": "amorphous SiO₂/largely crystalline HfO₂ with an oxide layer of 50% Ba and 50% Li", "family": "dipole layers between amorphous silica and largely crystalline hafnia", "design": {"dopant": "Li", "codopant": "Ba", "share": 50}, "added_cations_1e14_per_cm2": {"Ba": 3.63, "Li": 3.63}, "method": "Learned potentials made this structure. NEP89 quenched the two films, and PET-MAD relaxed them, and then, with every mass set to 25 u, melted the middle of the stack at 5000 K, held it at 3200 K for 4.5 ps, cooled it to 1400 K in 9 ps and then to 100 K, and relaxed it. r²SCAN at 500 eV (PAW, Γ point, dipole correction) then relaxed it for up to 12 steps, towards 0.12 eV/Å. Atoms tagged 0 stayed where the potentials put them, and those tagged 2 moved as one body. The undoped stacks' and crystalline oxides' values were calculated beforehand in the DFT code, with the same PAW files. A threshold shift is the vacuum step of a blank, which is the same stack with a layer of HfO₂, less this stack's.", "check_against_measurements": "This method missed its check: for six elements, differences between mean shifts were 0.32 V off, where 0.25 was allowed and predicting no change gives 0.44. That supports a large change's direction, and not its size. The other quantities are unchecked. No measured shift was compared for Ba. No measured shift was compared for Li.", "limits": "There is no silicon channel, gate metal or fixed charge, and the layer was put at the interface by hand. The potentials have no explicit long-range electrostatics. PET-MAD's energies favour large dipoles more than r²SCAN's do, so it probably exaggerates differences between layers. The slab's free faces can set its gap. The melt's height is fixed by an assumed volume for each oxide, which the added thickness mostly repeats.", "note": "This is one small glass. Its step scatters from glass to glass by 0.6 to 1.2 V, depending on the layer, so only the mean of many is a prediction. A state's shares are as the DFT code divides it among the atoms, and another division would give other shares.", "zero_of_the_shifts": "The blank only adds HfO₂ to HfO₂, which should shift nothing, yet its vacuum step lies 0.26 ± 0.05 V from that of the stack with no layer, for an unknown cause. So the zero of these shifts is unsure by about that much, and those from the blank were mostly more negative than the measured ones.", "threshold_shift_of_all_cells_V": {"mean": -1.158, "standard_error": 0.077, "cells": 126, "mean_from_the_stack_with_no_layer": -0.893}, "r2SCAN": {"vacuum_step_hafnia_less_silica_eV": 1.106, "slab_gap_eV": 3.0, "highest_filled_state_shares": {"O": 0.95, "Si": 0.0, "Hf": 0.05, "Li": 0.0, "Ba": 0.0}, "lowest_empty_state_shares": {"O": 0.67, "Si": 0.32, "Hf": 0.0, "Li": 0.0, "Ba": 0.01}, "threshold_shift_V": -2.082, "largest_force_left_eV_per_angstrom": 0.082, "dopants": {"Ba": {"effective_coordination_number": 4.52, "oxygen_bond_angstrom": 2.666, "share_of_its_oxygens_on_Si": 0.75, "share_of_its_oxygens_on_Hf": 0.56}, "Li": {"effective_coordination_number": 3.16, "oxygen_bond_angstrom": 1.939, "share_of_its_oxygens_on_Si": 0.46, "share_of_its_oxygens_on_Hf": 0.77}}, "Si_O_Si_bridges": 41, "oxygens_on_one_Si": 14, "O_O_bonds": 0}, "structure_from_the_learned_potentials": {"cell_angstrom": [10.5, 10.5, 29.0], "elements": "O O O O O O Si O Si Si Si O O O O O Si Si Si O O O O O O Si Si Si O O O Si O O O O Si O O O O Si O O O O Si Si O O Si Si O O Si O O O O O Si Si Si Si O O O Si O O O Si O O Hf O O Hf O Hf O O O Hf O Hf O O O O Hf O Hf Hf Hf Hf O O O O O O Hf O O O Hf O Hf O O O O Hf O O Hf Hf O O O Hf O O Hf O Hf O O O Hf Hf O O O Hf Hf O O O O Hf O O O O Li Li O Ba O Ba Ba O Li Li O Ba", "tags": "10111001101101000101001001100010000101111001000010001111001111100101010121112212222122111221211121121122211112112222121221122112211122122111222111111111111111", "positions_angstrom": [[8.057, 2.742, 9.917], [5.072, 6.774, 6.654], [5.263, 6.281, 10.287], [9.602, 6.186, 12.346], [1.087, 8.117, 12.131], [7.881, 7.636, 6.316], [1.552, 8.604, 6.659], [6.815, 8.256, 11.065], [4.912, 4.871, 9.478], [4.148, 9.952, 6.492], [7.79, 9.555, 11.23], [4.285, 3.742, 10.465], [2.979, 3.093, 6.561], [5.237, 0.142, 13.699], [3.766, 5.393, 8.384], [9.77, 1.144, 8.748], [4.413, 2.364, 6.792], [4.51, 0.102, 15.17], [8.202, 1.289, 9.152], [6.357, 4.326, 8.9], [1.189, 4.68, 8.143], [5.832, 3.13, 6.484], [0.529, 0.278, 12.521], [2.469, 7.542, 7.524], [9.342, 5.638, 5.595], [0.564, 6.541, 11.94], [4.266, 2.357, 11.399], [9.357, 4.074, 6.042], [6.7, 7.83, 8.508], [0.802, 9.751, 7.522], [0.951, 6.315, 10.296], [0.252, 5.694, 9.004], [4.373, 0.968, 5.944], [9.897, 6.681, 8.003], [2.63, 5.498, 6.06], [7.807, 5.922, 10.015], [3.447, 0.871, 8.946], [7.417, 10.464, 12.507], [0.786, 9.875, 10.086], [7.204, 1.885, 14.26], [1.618, 5.544, 12.781], [7.42, 2.819, 6.764], [1.883, 1.278, 8.762], [0.419, 3.24, 13.572], [0.444, 3.66, 5.954], [4.423, 2.023, 8.381], [1.805, 4.212, 6.686], [0.62, 0.262, 8.762], [5.785, 2.062, 11.944], [3.784, 10.035, 8.084], [9.432, 7.019, 6.463], [6.34, 7.835, 6.93], [3.208, 2.565, 12.548], [9.687, 4.546, 9.553], [6.67, 7.066, 9.958], [2.412, 4.184, 14.986], [8.34, 2.939, 5.356], [7.462, 1.465, 7.698], [0.635, 8.684, 16.398], [3.79, 1.01, 10.522], [6.588, 5.946, 16.057], [8.024, 4.374, 9.407], [1.055, 4.624, 14.123], [3.541, 6.37, 7.109], [8.438, 3.956, 7.44], [7.635, 0.016, 9.916], [2.795, 9.296, 5.786], [6.413, 1.12, 13.107], [5.598, 9.187, 6.366], [9.278, 9.042, 11.428], [0.24, 7.899, 5.92], [0.344, 9.488, 11.625], [7.732, 3.196, 21.626], [1.15, 5.027, 19.971], [2.606, 6.575, 19.505], [6.872, 6.09, 17.666], [7.732, 10.197, 21.626], [3.893, 1.442, 22.123], [6.549, 8.356, 19.414], [1.228, 6.691, 23.218], [7.776, 1.444, 23.583], [10.26, 6.693, 21.824], [10.259, 3.193, 21.826], [4.728, 1.494, 17.612], [2.523, 4.942, 23.594], [1.228, 3.191, 23.218], [9.489, 6.786, 18.02], [0.632, 0.075, 18.797], [5.908, 0.834, 19.064], [7.775, 4.944, 23.581], [6.483, 3.191, 23.213], [1.553, 8.222, 18.784], [9.146, 4.942, 22.11], [2.494, 3.372, 19.505], [7.781, 6.802, 19.322], [7.345, 10.131, 19.557], [0.082, 1.442, 23.639], [6.683, 7.311, 15.18], [8.622, 10.053, 17.896], [5.336, 1.441, 23.644], [6.259, 2.597, 16.958], [5.628, 10.48, 16.327], [1.229, 10.191, 23.219], [0.081, 4.943, 23.64], [2.482, 6.695, 21.637], [3.759, 4.942, 19.975], [3.257, 5.17, 16.569], [7.642, 4.84, 15.396], [9.77, 1.524, 18.193], [10.258, 10.191, 21.827], [9.356, 1.473, 16.176], [3.324, 1.478, 19.817], [5.006, 10.192, 21.831], [6.482, 6.69, 23.212], [2.523, 1.445, 23.595], [5.335, 8.44, 23.644], [2.65, 8.379, 16.722], [9.146, 1.442, 22.111], [8.738, 1.39, 19.896], [2.481, 3.196, 21.635], [7.733, 6.695, 21.626], [10.276, 4.837, 18.49], [3.308, 10.194, 17.688], [2.523, 8.444, 23.592], [3.895, 8.441, 22.121], [9.078, 8.436, 19.982], [10.188, 8.729, 18.239], [5.335, 4.941, 23.644], [7.775, 8.443, 23.58], [5.081, 5.336, 15.731], [2.517, 10.061, 19.509], [7.853, 2.936, 15.972], [0.081, 8.44, 23.64], [5.006, 3.191, 21.831], [3.679, 6.912, 17.777], [6.483, 10.19, 23.213], [9.146, 8.441, 22.11], [3.561, 3.321, 17.735], [3.589, 8.424, 20.092], [2.63, 6.838, 15.437], [5.007, 6.691, 21.829], [3.893, 4.941, 22.122], [2.481, 10.198, 21.636], [1.506, 5.574, 17.611], [3.496, 9.333, 15.076], [3.766, 1.494, 15.527], [7.825, 3.241, 19.724], [3.685, 2.972, 14.304], [10.493, 5.399, 15.011], [0.83, 2.81, 11.254], [8.868, 3.425, 17.791], [7.832, 9.568, 15.407], [4.335, 7.156, 13.656], [8.819, 5.05, 19.95], [0.595, 6.69, 16.027], [8.95, 5.668, 14.017], [0.763, 2.878, 18.539], [1.16, 1.128, 14.814]]}, "structure_after_r2SCAN": {"cell_angstrom": [10.5, 10.5, 29.0], "elements": "O O O O O O Si O Si Si Si O O O O O Si Si Si O O O O O O Si Si Si O O O Si O O O O Si O O O O Si O O O O Si Si O O Si Si O O Si O O O O O Si Si Si Si O O O Si O O O Si O O Hf O O Hf O Hf O O O Hf O Hf O O O O Hf O Hf Hf Hf Hf O O O O O O Hf O O O Hf O Hf O O O O Hf O O Hf Hf O O O Hf O O Hf O Hf O O O Hf Hf O O O Hf Hf O O O O Hf O O O O Li Li O Ba O Ba Ba O Li Li O Ba", "tags": "10111001101101000101001001100010000101111001000010001111001111100101010121112212222122111221211121121122211112112222121221122112211122122111222111111111111111", "positions_angstrom": [[8.055, 2.746, 9.906], [5.072, 6.774, 6.654], [5.267, 6.298, 10.269], [9.475, 6.362, 12.265], [1.049, 8.182, 12.117], [7.881, 7.636, 6.316], [1.552, 8.604, 6.659], [6.817, 8.281, 11.055], [4.916, 4.89, 9.473], [4.148, 9.952, 6.492], [7.741, 9.611, 11.25], [4.235, 3.773, 10.41], [2.979, 3.093, 6.561], [5.101, 0.31, 13.65], [3.766, 5.393, 8.384], [9.77, 1.144, 8.748], [4.413, 2.364, 6.792], [4.318, 0.325, 15.102], [8.202, 1.289, 9.152], [6.359, 4.332, 8.888], [1.189, 4.68, 8.143], [5.832, 3.13, 6.484], [0.53, 0.369, 12.508], [2.469, 7.542, 7.524], [9.342, 5.638, 5.595], [0.468, 6.627, 11.915], [4.208, 2.41, 11.364], [9.357, 4.074, 6.042], [6.7, 7.83, 8.508], [0.802, 9.751, 7.522], [0.918, 6.36, 10.284], [0.252, 5.694, 9.004], [4.373, 0.968, 5.944], [9.897, 6.681, 8.003], [2.63, 5.498, 6.06], [7.801, 5.924, 10.008], [3.447, 0.871, 8.946], [7.289, 10.542, 12.478], [0.766, 9.875, 10.083], [7.091, 2.049, 14.174], [1.458, 5.614, 12.771], [7.42, 2.819, 6.764], [1.883, 1.278, 8.762], [0.291, 3.334, 13.594], [0.444, 3.66, 5.954], [4.423, 2.023, 8.381], [1.805, 4.212, 6.686], [0.62, 0.262, 8.762], [5.742, 2.155, 11.848], [3.784, 10.035, 8.084], [9.432, 7.019, 6.463], [6.34, 7.835, 6.93], [3.141, 2.663, 12.49], [9.681, 4.549, 9.541], [6.676, 7.081, 9.97], [2.237, 4.396, 14.982], [8.34, 2.939, 5.356], [7.462, 1.465, 7.698], [0.359, 9.024, 16.262], [3.767, 1.023, 10.519], [6.356, 6.233, 15.902], [8.017, 4.376, 9.421], [0.873, 4.746, 14.131], [3.541, 6.37, 7.109], [8.438, 3.956, 7.44], [7.608, 0.022, 9.896], [2.795, 9.296, 5.786], [6.309, 1.241, 13.059], [5.598, 9.187, 6.366], [9.242, 9.167, 11.476], [0.24, 7.899, 5.92], [0.32, 9.566, 11.642], [7.388, 3.517, 21.508], [0.819, 5.339, 19.883], [2.299, 6.893, 19.412], [6.639, 6.398, 17.501], [7.387, 10.518, 21.509], [3.549, 1.763, 22.006], [6.269, 8.673, 19.246], [0.884, 7.012, 23.101], [7.431, 1.765, 23.466], [9.916, 7.014, 21.707], [9.915, 3.514, 21.709], [4.462, 1.791, 17.522], [2.178, 5.263, 23.477], [0.884, 3.512, 23.101], [9.236, 7.1, 17.89], [0.35, 0.388, 18.694], [5.633, 1.172, 18.975], [7.431, 5.264, 23.464], [6.138, 3.512, 23.095], [1.278, 8.538, 18.627], [8.801, 5.263, 21.993], [2.189, 3.683, 19.399], [7.499, 7.121, 19.19], [7.058, 10.441, 19.446], [-0.262, 1.763, 23.522], [6.461, 7.582, 15.003], [8.355, 10.381, 17.8], [4.992, 1.762, 23.527], [5.989, 2.856, 16.775], [5.396, 10.701, 16.285], [0.884, 10.512, 23.102], [-0.263, 5.264, 23.523], [2.138, 7.016, 21.52], [3.433, 5.263, 19.849], [3.046, 5.463, 16.533], [7.39, 5.106, 15.241], [9.488, 1.83, 18.112], [9.914, 10.512, 21.71], [9.126, 1.758, 16.095], [3.02, 1.793, 19.707], [4.662, 10.512, 21.714], [6.138, 7.011, 23.095], [2.179, 1.766, 23.478], [4.991, 8.761, 23.526], [2.385, 8.661, 16.639], [8.801, 1.763, 21.994], [8.436, 1.709, 19.793], [2.136, 3.517, 21.518], [7.389, 7.016, 21.508], [9.988, 5.143, 18.391], [3.01, 10.522, 17.562], [2.179, 8.765, 23.475], [3.55, 8.762, 22.004], [8.785, 8.745, 19.85], [9.912, 9.045, 18.123], [4.991, 5.262, 23.526], [7.43, 8.764, 23.463], [4.832, 5.657, 15.606], [2.225, 10.387, 19.399], [7.624, 3.214, 15.881], [-0.263, 8.761, 23.523], [4.662, 3.512, 21.714], [3.425, 7.225, 17.683], [6.138, 10.511, 23.096], [8.802, 8.762, 21.993], [3.32, 3.615, 17.651], [3.271, 8.741, 19.969], [2.338, 7.104, 15.363], [4.663, 7.012, 21.712], [3.549, 5.262, 22.005], [2.136, 10.519, 21.519], [1.284, 5.846, 17.553], [3.273, 9.583, 14.989], [3.569, 1.724, 15.405], [7.524, 3.548, 19.617], [3.472, 3.191, 14.254], [10.278, 5.536, 14.97], [0.774, 2.835, 11.325], [8.567, 3.72, 17.687], [7.621, 9.815, 15.376], [4.068, 7.412, 13.608], [8.505, 5.365, 19.815], [0.371, 6.938, 15.9], [8.756, 5.874, 13.941], [0.481, 3.192, 18.412], [0.954, 1.209, 14.926]]}, "run_times": ["melt and quench of 2 cells with the learned potential PET-MAD, 64 runs (158 atoms): 1,966 to 4,964 s each on 4 vCPUs (AMD EPYC, Intel Xeon).", "r²SCAN relaxation, 126 runs (158 atoms): 101 to 1,729 s each on 16 vCPUs (AMD EPYC, Intel Xeon).", "HSE06 single point, 4 runs (158 atoms): 410 to 620 s each on 16 vCPUs (AMD EPYC)."]}